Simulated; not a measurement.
{"formula": "Rb3Tb2DyTe6", "space_group": "C2/m", "property": "electric field gradients and quadrupole couplings", "method": {"name": "r²SCAN+rVV10", "program": "our DFT code", "known_error": "In our tests on 74 crystals, 83 quadrupole couplings of various elements lay typically 10% from the measured ones, and within 25% four times in five, though small ones can be far off."}, "notes": ["The gradients are for atoms at rest. Vzz is the tensor's principal value of largest size. A coupling is the size of eQVzz/h, for the isotope's tabulated quadrupole moment Q (Stone, IAEA, INDC(NDS)-0833, 2021). A site's number counts its element's sites in the structure's order.", "Spin–orbit coupling is left out, which can move the gradients at and beside Te. In our tests it moved some heavy elements' by next to nothing, and Bi's in Bi₂Se₃ by over half.", "Any hyperfine field from the 4f moments of Tb and Dy is left out.", "The remaining notes are on the crystal's structure and ground state.", "Tb and Dy are calculated as trivalent, with their 4f electrons held in the core, so those moments and levels are left out. Their PAW files are pslibrary's, regenerated with an added f projector that was set by agreement with VASP.", "The gap in r²SCAN+rVV10 is typically 20 to 30% too narrow, by our tests.", "With spin–orbit coupling a gap in r²SCAN+rVV10 is usually too narrow, so it needn't be nearer the real one than the gap without.", "The ground state's values with spin–orbit coupling are our DFT code's without it, plus the changes that VASP finds in r²SCAN, since our DFT code can't add it with our PAW files that hold 4f electrons in the core."], "caution": "The crystal's structure or ground state is in some doubt; see the notes after the results.", "values": {"sites": {"Rb1": {"Vzz_1e21_V_per_m2": -3.48, "asymmetry": 0.01, "Vzz_axis": "at 45° to its shortest bond (to Te)", "isotope": "87Rb", "quadrupole_coupling_size_MHz": 11.2, "highest_NQR_line_MHz": 5.61}, "Rb2": {"Vzz_1e21_V_per_m2": -3.48, "asymmetry": 0.0, "Vzz_axis": "at 45° to its shortest bond (to Te)", "isotope": "87Rb", "quadrupole_coupling_size_MHz": 11.2, "highest_NQR_line_MHz": 5.61}, "Tb": {"Vzz_1e21_V_per_m2": null}, "Dy": {"Vzz_1e21_V_per_m2": null}, "Te1": {"Vzz_1e21_V_per_m2": -0.49, "asymmetry": 0.62}, "Te2": {"Vzz_1e21_V_per_m2": -0.5, "asymmetry": 0.55}}}, "structure": {"cell": {"a": 7.771, "b": 13.46, "c": 8.824, "beta": 107.07}, "sites": [["Rb", "2a", 0, 0, 0], ["Rb", "4g", 0, 0.3329, 0], ["Tb", "4h", 0, 0.1666, 0.5], ["Dy", "2d", 0, 0.5, 0.5], ["Te", "4i", 0.2352, 0, 0.7023], ["Te", "8j", 0.2335, 0.3339, 0.7021]], "relaxed_in": "r²SCAN+rVV10", "starting_structure": "a calculated one from the Alexandria database"}, "ground_state": {"method": "r²SCAN+rVV10", "program": "our DFT code", "energy_above_hull_meV_per_atom": 0, "magnetic_order_without_4f_moments": "none"}, "notes_on_the_results": {"notes": ["In 10²¹ V/m², Vzz comes out as +0.38 (asymmetry 0.05) at Tb and +0.2 (asymmetry 0.17) at Dy. That isn't given as a value, since the 4f electrons are frozen as a round shell, which leaves out their own gradient.", "The remaining notes are on the crystal's structure and ground state.", "The ground state's band edges weren't searched for again with spin–orbit coupling, so its gap with that may be too wide."]}, "run_times": {"this_property": ["Our DFT code, r²SCAN+rVV10 single point with electric field gradients (12 atoms, 100 k-points): 17 s on 16 vCPUs (AMD EPYC)."]}}